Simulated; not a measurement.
{"formula": "Ba2PbF8", "space_group": "Cm", "property": "elastic stiffness", "method": {"name": "r²SCAN, from the stresses under strains of about 1% with the atoms relaxed, at 0 K", "program": "dft", "known_error": "In our tests of r²SCAN on semiconductors and insulators without moments, the bulk modulus was typically 6% from the measured one (167 crystals), and the shear modulus 4%, mostly too high (57)."}, "notes": ["The constants are the independent ones, in Voigt's notation, with x along a and y in the plane of a and b.", "The first three moduli are a polycrystal's, as Hill's means of Reuss's and Voigt's bounds, and they give the sound speeds and the Debye temperature. The hydrostatic bulk modulus is a single crystal's, in the limit of zero pressure. The minimum conductivity is Cahill's estimate of what vibrations alone would carry in the same solid fully disordered, at high temperature, and isn't the crystal's.", "An elastically stable crystal can still have unstable vibrations.", "The values leave out spin–orbit coupling.", "The remaining notes are on the crystal's structure and ground state.", "The gap of a halide in r²SCAN is typically 25 to 35% too narrow, by our tests."], "caution": "Some of these results are doubtful; see the notes after them.", "values": {"bulk_modulus_GPa": 47.4, "shear_modulus_GPa": 23.0, "young_modulus_GPa": 59.5, "poisson_ratio": 0.29, "elastically_stable": true, "elastic_constants_GPa": {"C11": 97.4, "C12": 48.4, "C13": 44.5, "C22": 38.8, "C23": 39.7, "C33": 125, "C44": 36.3, "C55": 31.5, "C66": 40.2, "C15": -5.8, "C25": -2.8, "C35": -8.5, "C46": -2.1}, "density_g_per_cm3": 6.13, "hydrostatic_bulk_modulus_GPa": 36.3, "bulk_modulus_bounds_GPa": [36.3, 58.5], "shear_modulus_bounds_GPa": [15.9, 30.2], "universal_anisotropy_index": 5.1, "bulk_over_shear_modulus": 2.06, "young_moduli_along_x_y_z_GPa": [36.5, 11.8, 83.0], "linear_compressibilities_along_x_y_z_per_TPa": [-6.65, 34.8, -0.55], "longitudinal_sound_speed_km_per_s": 3.57, "transverse_sound_speed_km_per_s": 1.94, "mean_sound_speed_km_per_s": 2.16, "debye_temperature_K": 258, "minimum_lattice_thermal_conductivity_W_per_m_K": 0.66}, "structure": {"cell": {"a": 6.646, "b": 14.85, "c": 4.312, "beta": 126.15}, "sites": [["Ba", "4b", 0, 0.1702, 0], ["Pb", "2a", 0.4937, 0, 0.068], ["F", "2a", 0.1832, 0, 0.0963], ["F", "2a", 0.6331, 0, 0.6845], ["F", "4b", 0.0037, 0.2736, 0.495], ["F", "4b", 0.2741, 0.4034, 0.305], ["F", "4b", 0.2908, 0.1128, 0.7519]], "relaxed_in": "r²SCAN", "starting_structure": "a calculated one from the Alexandria database"}, "ground_state": {"method": "r²SCAN", "program": "dft", "energy_above_hull_meV_per_atom": 45, "magnetic_order": "none"}, "notes_on_the_results": {"notes": ["The crystal is so anisotropic that its polycrystal's moduli are only a rough guide.", "The remaining notes are on the crystal's structure and ground state.", "The crystal lies 45 meV per atom above another structure of this formula, one built by analogy with a form of Ba₂ZrF₈, in space group Pnma."]}, "run_times": {"this_property": ["r²SCAN relaxation in a fixed cell for the elastic constants, 9 runs (11 atoms, 120 k-points): from 9 s (1 step) to 26 s (5 steps) on 16 vCPUs (Intel Xeon), summing to 2.8 min."]}}